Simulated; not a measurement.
{"formula": "NaErO2", "space_group": "C2/c", "property": "point defect", "of": {"defect": "interstitial Er"}, "method": {"name": "HSE06 supercell at one k-point, with the atoms held where r²SCAN left them after a search in PBEsol, and corrected for its size, with the 4f electrons of Er held in the core, as many as Er³⁺ has", "program": "VASP 6.6.1, with our DFT code for the band gap and the permittivities, and pydefect 0.10.1 for the correction", "known_error": "This sort of defect wasn't checked systematically, but donors' levels deeper than 0.1 eV were 0.3 eV from measured ones on average, and anion vacancies' 0.5 eV; any level at which the 4f shell of Er gains or loses an electron is missing, and so is any charge that needs one."}, "notes": ["Charges from +3 to −3 were calculated, in a supercell of 64 atoms whose images lie 9.8 Å apart. There, at one mean-value k-point, away from Γ, VASP relaxed 20 defect structures with PBEsol, and then, with r²SCAN, the best at each charge that the defect held. A relaxation stops, often at its first step in the second functional, once it is predicted to gain under 4 meV more in the first or 8 meV in the second, and that gain is counted. One that runs out of steps may have up to 50 meV left. The size correction (after Kumagai and Oba) uses a static permittivity of 10.8 to 19.1 by axis.", "The remaining notes are on the crystal's structure and ground state.", "Er is calculated as trivalent, with its 4f electrons held in the core, so their moment and levels are left out. Its PAW file is pslibrary's, regenerated with an added f projector that was set by agreement with VASP.", "The gap in r²SCAN is usually too narrow, but the 4f levels that are left out, above all Pr's and Tb's, can really lie inside a wide gap, and make the real one narrower still."], "caution": "Some of these results are doubtful; see the notes after them.", "structure": {"cell": {"a": 6.565, "b": 13.037, "c": 5.847, "beta": 122.92}, "sites": [["Na", "4e", 0, 0.0557, 0.25], ["Na", "4e", 0, 0.8198, 0.25], ["Er", "4e", 0, 0.3067, 0.25], ["Er", "4e", 0, 0.5672, 0.25], ["O", "8f", 0.2056, 0.4365, 0.2082], ["O", "8f", 0.2296, 0.3119, 0.7099]], "relaxed_in": "r²SCAN", "starting_structure": "a measured one from the Crystallography Open Database"}, "values": {"host_band_gap_eV": 5.87, "stable_charges": null, "transition_levels": [{"charges": "+3/+2", "above_valence_band_eV": 5.15, "below_conduction_band_eV": 0.72}, {"charges": "+2/0", "above_valence_band_eV": null, "below_conduction_band_eV": null}]}, "ground_state": {"method": "r²SCAN", "program": "our DFT code", "energy_above_hull_meV_per_atom": 0, "magnetic_order_without_4f_moments": "none"}, "notes_on_the_results": {"notes": ["VASP then ran HSE06 on three of the defect's structures and on the perfect cell, with the atoms held. Those are the states that were stable in r²SCAN or might become so, and the hybrid hasn't tested any other charge. The valence-band top is the perfect cell's highest level, moved by r²SCAN's step from its k-point to the true top, and the gap of 5.9 eV is HSE06's by our DFT code. The 4f electrons of Er are held in the core, so any band edge, level or trapping that they would bring is left out.", "As the Fermi level rises through the gap, the defect's charge seems to go from +3 to +2, then 0. (+3/+2) lies 5.15 eV above the valence-band top and 0.72 eV below the conduction-band bottom. (+2/0) isn't settled: at a charge of +1, a further electron may well be held like the one before it, but this method can't show by how much. Whatever that state's energy, the charges +2 and 0 cross 5.53 eV above the valence-band top and 0.34 eV below the conduction-band bottom. The charge of 0 may not be stable at all, since the state at a charge of +1 may lie lower. No negative state was found to be stable in the gap.", "Counting from the valence-band top, the study from r²SCAN's energies, in the same gap, has (+3/+2) at 4.52 eV; (+2/0) unsettled at 5.74 eV. That study's energy at a charge of +2 isn't plain r²SCAN's, whose self-interaction tends to spread a carrier. The trapped electron's energy is taken from its orbital, as calculated in the same structure without that carrier. Not all of that study's levels are settled.", "At a charge of +3, it has 6 O at 2.22 to 2.47 Å, and one Na atom has moved 3.5 Å away from it. At a charge of +2, with one unpaired electron and 75% of the atoms' spin on four Er, it has 6 O at 2.24 to 2.72 Å, and one Na atom has moved 3.4 Å away from it. At a charge of 0, with three unpaired electrons and 39% of the atoms' spin on one Er, it has 6 O at 2.40 to 2.60 Å, and one Na atom has moved 3.5 Å away from it.", "With self-interaction taken out, the study in r²SCAN traps an electron 1.35 eV from the conduction-band bottom, at a charge of +2. Methods can differ by half an eV or more on such a carrier, even on one structure.", "At a charge of +3 at least one starting structure didn't settle, or rearranged the whole cell, and is left out.", "Each charge's spin was chosen at a k-point that splits degenerate levels, and in PBEsol unless another came close there, so a higher one may be the true one. Only its likeliest places were calculated, so a lower one may have been missed. At a charge of +3, +2 and 0 it has pushed one Na so far that it may have taken that atom's site, and left that atom as the interstitial. The two may then cost less apart. Only the nearest neighbours are listed, so longer bonds may be left out.", "HSE06 often makes so wide a gap too narrow, by a few tenths of an eV or, in the widest, by over 2 eV, so levels may lie further from one edge or both than is given, and one just inside the true gap may be missed."]}, "run_times": {"this_property": ["Our DFT code, r²SCAN single point (16 atoms, 48 k-points): 14 s on 4 vCPUs (AMD EPYC).", "Our DFT code, HSE06 single point with band energies (16 atoms, 36 k-points, bands at 2 k-points): 74 s on 16 vCPUs (AMD EPYC).", "Our DFT code, r²SCAN single point with band energies (16 atoms, 90 k-points, bands at 4 k-points): 19 s on 4 vCPUs (AMD EPYC).", "Our DFT code, r²SCAN DFPT Γ-point phonons, permittivity and Born charges with their ground state (16 atoms, 48 k-points, 576-point k-mesh for the field's response in a reduced basis): 6.7 min on 16 vCPUs (AMD EPYC).", "pydefect, finite-size charge corrections, 37 runs: 2 to 7 s each on 4 vCPUs, summing to 92 s.", "Its runs, timed or not, include those on the perfect crystal, and the semilocal search for the defect's structures."]}}